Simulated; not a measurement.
{"formula": "SbAsTeSe2", "space_group": "R3m", "property": "point defect", "of": {"defect": "Ge on As's site"}, "method": {"name": "HSE06 supercell at one k-point, with the atoms held where r²SCAN+rVV10 left them after a search in PBEsol, and corrected for its size", "program": "VASP 6.6.1, with our DFT code for the band gap and the permittivities, and pydefect 0.10.1 for the correction"}, "notes": ["Only the nearest neighbours are listed, so longer bonds may be left out.", "A shallow level's depth isn't the hybrid's own, since the model takes its mass and permittivity from the study in r²SCAN.", "The remaining notes are on the crystal's structure and ground state.", "The ground state's two gaps alone don't show whether spin–orbit coupling has inverted the bands.", "Without spin–orbit coupling, a narrow gap in r²SCAN+rVV10 of a compound of Sb, Te, Hg or Tl can be too wide as well as too narrow.", "With spin–orbit coupling a gap in r²SCAN+rVV10 is usually too narrow, unless the bands are inverted, so it needn't be nearer the real one than the gap without."], "caution": "Some of these results are doubtful; see the notes after them.", "values": {"host_band_gap_eV": 0.48, "stable_charges": [0, -1], "transition_levels": [{"charges": "0/-1", "above_valence_band_eV": 0.0, "below_conduction_band_eV": 0.48, "kind": "shallow acceptor"}]}, "structure": {"cell": {"a": 3.994, "c": 29.117}, "sites": [["Sb", "3a", 0, 0, 0], ["As", "3a", 0, 0, 0.2115], ["Te", "3a", 0, 0, 0.8235], ["Se", "3a", 0, 0, 0.3875], ["Se", "3a", 0, 0, 0.6035]], "relaxed_in": "r²SCAN+rVV10", "starting_structure": "a calculated one, made by putting other elements into a structure from the Materials Project or the Crystallography Open Database and relaxing it with the learned potential PET-OMat"}, "ground_state": {"method": "r²SCAN+rVV10", "program": "our DFT code", "energy_above_hull_meV_per_atom": 6, "magnetic_order": "none"}, "notes_on_the_results": {"notes": ["Charges from +1 to −1 were calculated, in a supercell of 50 atoms whose images lie 10.6 Å apart. There, at one mean-value k-point, away from Γ, VASP relaxed eight defect structures with PBEsol, and then, with r²SCAN+rVV10, the best at each charge that the defect held. A relaxation stops, often at its first step in the second functional, once it is predicted to gain under 4 meV more in the first or 8 meV in the second, and that gain is counted. One that runs out of steps may have up to 50 meV left. The size correction (after Kumagai and Oba) uses a static permittivity of 20 to over 200 by axis, from our DFT code's perturbation theory with r²SCAN. That functional gives this crystal a direct gap of only 0.30 eV, so the permittivity is a rough one, from a coarse k-mesh that avoids the points of high symmetry.", "VASP then ran HSE06 on two of the defect's structures and on the perfect cell, with the atoms held. Those are the states that were stable in r²SCAN or might become so, and the hybrid hasn't tested any other charge. The valence-band top is the perfect cell's highest level, moved by r²SCAN's step from its k-point to the true top, and the gap of 0.5 eV is HSE06's by our DFT code. These values leave out spin–orbit coupling, which narrows the ground state's gap by 0.13 eV.", "As the Fermi level rises through the gap, the defect's charge goes from 0 to −1. (0/−1) is shallow: no deeper state of its hole was found, and a hydrogen-like model with a calculated band mass of 0.25 free-electron masses binds it by under 0.01 eV. No positive state was found to be stable in the gap.", "Counting from the valence-band top, the study from r²SCAN+rVV10's energies, in the same gap, has (0/−1) shallow, under 0.01 eV from the valence-band top by a hydrogen-like model.", "At a charge of −1, it has 3 Te at 2.88 Å and 3 Se at 2.87 to 2.90 Å, where As had 3 Te at 2.80 Å and 3 Se at 2.87 Å.", "In HSE06 some of the charge is in a band at a charge of 0, so that state is left out.", "These further numbers aren't settled. A state at a charge of 0 isn't counted, since some of the charge is in a band. If it is counted, then by HSE06's own states, at 0 and −1, (0/−1) lies 0.04 eV inside the valence band. The energy of so spread a hole depends on the cell. At its one k-point, the perfect crystal's highest filled level lies 0.18 eV below the valence-band top, and the hole gains up to 0.10 eV by exchange with itself."], "on_the_method": {"known_error": "Twenty donors' levels were 0.13 eV from measured ones on average, but the eight deeper than 0.1 eV were 0.3 off and the worst 1.2."}}, "run_times": {"this_property": ["Our DFT code, r²SCAN single point, 2 runs (5 atoms): 6 s (100 k-points) and 8 s (392 k-points) on 4 vCPUs (AMD EPYC).", "Our DFT code, r²SCAN single point with band energies, 3 runs (5 atoms, 200 k-points): from 6 s (bands at 3 k-points) to 18 s (bands at 104 k-points) on 4 vCPUs (AMD EPYC), summing to 32 s.", "Our DFT code, HSE06 single point with band energies (5 atoms, 121 k-points, bands at 6 k-points): 71 s on 16 vCPUs (Intel Xeon).", "Our DFT code, r²SCAN single point with band energies (5 atoms, 169 k-points, bands at 4 k-points): 5 s on 4 vCPUs (AMD EPYC 9R45).", "Our DFT code, r²SCAN DFPT permittivity and Born charges with their ground state (5 atoms, 100 k-points): 3.9 min on 4 vCPUs (AMD EPYC 9R45).", "Our DFT code, r²SCAN DFPT Γ-point phonons with their ground state (5 atoms, 100 k-points): 17 min on 4 vCPUs (Intel Xeon Platinum 8375C).", "pydefect, finite-size charge corrections, 8 runs: 2 to 4 s each on 4 vCPUs (AMD EPYC), summing to 21 s.", "Its runs, timed or not, include those on the perfect crystal, and the semilocal search for the defect's structures."]}}